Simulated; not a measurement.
{"step": "Ir(acac)* → Ir(CH3C(O)CHC(CH2)O)* + H*", "abbreviations": {"acac": "acetylacetonate, C5H7O2"}, "face": "IrAl(110)", "about": "Part of a network of reactions for the thermal atomic layer deposition of IrAl on itself. The slab was cut from the crystal at rev-vdW-DF2's lattice (a = 3.006 Å), and is 6.5 Å thick, with its lowest 50% of atoms held and Al and Ir outermost. In rev-vdW-DF2 it had the lowest surface energy, by only 1 to 3%, of 8 endings of 5 low-index faces that aren't polar, each in its smallest cell, at chemical potentials midway between those of the film's equilibria with its two neighbouring solids. In rev-vdW-DF2's tests of this slab with Cl, CO and an adatom, a finer k-mesh than the energies' moved an energy of adsorption by up to 0.04 eV (2.2%), a wider cell (where the site was the same) by 0.02 eV (1.0%), and more held layers by 0.08 eV (4.1%), where the percentages are of those energies' mean size.", "method": "Plane-wave PAW DFT in our DFT code. rev-vdW-DF2 made the structures and vibrations, from starts that learned potentials proposed, and r²SCAN+rVV10, optB88-vdW and RPBE are single points on those structures. optB88-vdW is close kin to rev-vdW-DF2, so their agreement shows little, and RPBE has no dispersion, so it binds large fragments too weakly. A star marks what is adsorbed. Each fragment is alone in its cell on a clean face, where a film that grows is crowded and rough. Energies are electronic, with no zero-point energy unless they say so. The slab is Al32Ir32, with its lowest 32 atoms held, in a cell of 1.02 nm² by 25 Å, with a dipole correction. Its k-mesh is 2×2 shifted for structures and 3×3 for energies, which are extrapolated from a Gaussian smearing of 0.2 eV. Each energy had a search for lower electronic states. rev-vdW-DF2's also tested for a magnet, and the other methods have spin only where it found one. Wavenumbers are with the slab held still, so by the reduced mass the stretch of a bond to one of its atoms is too low, by up to about half where that atom is much the lighter. Reactants and products are each at their lowest found, and apart, from runs that aren't among those timed here. Atoms count as bonded within 1.22 times the sum of their covalent radii plus 0.1 Å, and hollows of different stacking aren't told apart.", "search": "The learned potential PET-MAD began 18 scans and 40 guesses with the bonds half made, and refined the lowest, which it also tried at 24 other places. Another learned potential climbed from 32 copies of the lowest tops. DFT tried 3 of the lowest paths, and a lower one may exist. Moves between sites and conformers are taken to be faster than the step. One calculator jumped between all these structures, which is the likely cause of any warning on its trajectory's energy.", "known_errors": ["Against 15 barriers of small molecules on Ru, Rh, Ir and NiAl, derived from measurements (three are those of functionals that match molecular beams, one of them RPBE), the mean absolute error was 0.41 eV (46% of the mean size) in rev-vdW-DF2, 0.50 (55%) in r²SCAN+rVV10, 0.35 (39%) in optB88-vdW and 0.16 (18%) in RPBE. On average rev-vdW-DF2 put the 7 from the gas 0.56 eV (77%) too low, the 5 splittings on the surface 0.29 eV (31%) too low and the 3 recombinations 0.28 eV (22%) too high. In rev-vdW-DF2, 29 differences between them of over 0.2 eV (0.87 on average) were 58% off, and 86% had the right sign. So rev-vdW-DF2 missed our pass mark (0.2 eV and 25%, with differences under 50% off and 85% right in sign). RPBE met it. Trends between faces are barely tested. No measured case had a halogen, a precursor or a large ligand, or was on Mo or a silicide.", "In all 26 whole reactions that were checked against tabulated enthalpies (of metal halides, carbonyls and RuO₄), all four methods put the way from the gaseous precursor to the film too far uphill, by a mean 1.6 to 1.9 eV a molecule (47% to 57% of the mean size). Their spread doesn't show this error, and how it's shared among the steps is unknown.", "A random 162 steps were searched again on PET-MAD alone, about three times as hard and from another seed. In rev-vdW-DF2 its top was over 0.1 eV lower (about 14% of a typical barrier) in 24, and that much higher in 11. Only 10 of the lower ones were converged saddles that lead to the products, and those were at most 0.5 eV lower.", "As a test of the program alone, VASP made r²SCAN+rVV10 single points on the same structures for 1099 steps of smaller fragments without spin. Its barriers differed from our DFT code's by a mean 0.004 eV (0.6% of their mean size), and by at most 0.03."], "outcome": "The top is a saddle that was converged on DFT's forces, with a negative curvature along its mode. DFT relaxations from its two sides gave the structures before and after it. Those could stop at 0.05 eV/Å, so either may be a shelf and no true minimum.", "top_above_the_reactants_eV": {"rev-vdW-DF2": 0.64, "r²SCAN+rVV10": 0.68, "optB88-vdW": 0.76, "RPBE": 0.59, "range": "0.17 eV, 25% of their mean size (0.12 eV without RPBE)"}, "reaction_energy_eV": {"rev-vdW-DF2": -0.42, "r²SCAN+rVV10": -0.35, "optB88-vdW": -0.4, "RPBE": -0.23, "range": "0.19 eV, 54% of their mean size (0.07 eV without RPBE)", "signs": "agree"}, "rates": {"about": "By transition-state theory, at kT/h over the highest in free energy of the top and the two sides, with no tunnelling, diffusion or count of equivalent paths. Where two fragments meet, a constant is per site, and is to be multiplied by both coverages. The adsorbate's atoms vibrate harmonically on a rigid slab, with imaginary modes and those under 50 cm⁻¹ raised to that, which understates the entropy of what is loosely bound.", "°C": [200, 300, 400], "forward": {"rev-vdW-DF2_zero_point_change_to_the_top_eV": -0.12, "rev-vdW-DF2_prefactor_over_the_top_at_300_°C_per_s": "2.7e+12", "log10_rate_constant_per_s": {"rev-vdW-DF2": [6.9, 7.9, 8.6], "r²SCAN+rVV10": [6.5, 7.5, 8.3], "optB88-vdW": [5.6, 6.9, 7.7], "RPBE": [7.4, 8.3, 8.9], "range": [1.8, 1.4, 1.2], "range_without_RPBE": [1.3, 1.0, 0.9]}}, "backward": {"rev-vdW-DF2_zero_point_change_to_the_top_eV": 0.01, "rev-vdW-DF2_prefactor_over_the_top_at_300_°C_per_s": "8.8e+12", "log10_rate_constant_per_s": {"rev-vdW-DF2": [1.6, 3.6, 5.0], "r²SCAN+rVV10": [1.9, 3.8, 5.2], "optB88-vdW": [0.5, 2.7, 4.2], "RPBE": [4.1, 5.6, 6.7], "range": [3.6, 2.9, 2.5], "range_without_RPBE": [1.4, 1.1, 1.0]}}}, "in_rev-vdW-DF2": {"apart": {"Ir(acac)*": "Ir to 2 Al and 2 Ir; C to 1 Ir; C to 1 Al; O to 1 Al and 1 Ir", "Ir(CH3C(O)CHC(CH2)O)*": "Ir to 2 Al and 2 Ir; O to 1 Al; C to 1 Ir (×2); O to 1 Al and 1 Ir", "H*": "H to 1 Ir"}, "along_the_path": {"before": {"eV_against_the_top_on_the_structures_mesh": -0.54, "parting_C11–H14_Å": 1.1, "bonded": "Ir to 1 Al and 2 Ir; O to 1 Al; C to 1 Ir"}, "top": {"eV_against_the_top_on_the_structures_mesh": 0.0, "parting_C11–H14_Å": 1.46, "bonded": "Ir to 1 Al and 2 Ir; O to 1 Al; C to 1 Ir (×2); H to 1 Ir"}, "after": {"eV_against_the_top_on_the_structures_mesh": -0.53, "parting_C11–H14_Å": 2.34, "bonded": "Ir to 1 Al and 2 Ir; O to 1 Al; C to 1 Ir (×2); H to 1 Al and 1 Ir"}}, "at_the_top": {"bonds_to_the_slab_Å": {"Ir1–Al(s)": [2.35], "Ir1–Ir(s)": [2.54, 2.55], "O7–Al(s)": [1.88], "C8–Ir(s)": [2.26], "C11–Ir(s)": [2.37], "H14–Ir(s)": [1.65]}, "own_bonds_Å": {"C2–C6": 1.49, "C6–O7": 1.29, "C6–C8": 1.44, "Ir1–C10": 2.07, "C8–C10": 1.52, "C10–C11": 1.52, "Ir1–O15": 2.0, "C10–O15": 1.36}, "bader_charge_e": -1.19, "bader_charges_e": {"Ir1": -0.2, "C2": 0.01, "C6": 0.76, "O7": -1.31, "C8": -0.12, "C10": 0.5, "C11": -0.12, "O15": -0.93}, "work_function_eV": {"clean": 5.22, "with_it": 4.59}, "d_band_centre_of_the_bonded_atoms_when_clean_eV": -1.69, "largest_move_of_a_slab_atom_Å": 0.32, "wavenumbers_cm-1": "797i 68 85 103 106 128 153 162 227 250 278 297 310 407 445 462 483 516 578 611 638 765 827 909 940 981 993 1052 1094 1149 1166 1211 1330 1364 1390 1401 1426 1432 2004 2866 2927 2966 2995 3025 3044", "structure_Å": "Ir1 0.00 0.00 1.65; C2 -0.81 4.63 3.30; H3 -0.16 5.45 2.98; H4 -0.50 4.33 4.32; H5 -1.86 4.95 3.34; C6 -0.62 3.43 2.43; O7 0.59 3.14 2.08; C8 -1.73 2.59 2.07; H9 -2.67 2.95 2.53; C10 -1.63 1.09 2.31; C11 -2.97 0.39 2.16; H12 -2.90 -0.70 2.29; H13 -3.61 0.73 3.01; H14 -4.12 0.96 1.46; O15 -0.85 0.63 3.34; Al(s) -1.10 0.77 -0.28; Ir(s) 1.66 0.58 -0.18; Ir(s) -0.06 -1.81 -0.15; Al(s) 0.82 3.15 0.22; Ir(s) -1.95 3.18 -0.10; Ir(s) -3.66 0.65 -0.09"}}, "run_times": ["a search for a fragment's poses with the learned potential PET-MAD (79 atoms): 799 s on 16 vCPUs (Intel Xeon).", "a search for a step's saddles with the learned potential PET-MAD (79 atoms): 592 s on 16 vCPUs (Intel Xeon).", "rev-vdW-DF2 search for a saddle and its ends in our DFT code, with the learned potential PET-MAD choosing the steps (79 atoms): 612 s on 16 vCPUs (AMD EPYC).", "rev-vdW-DF2 relaxation of a slab in our DFT code (64 atoms): 18 s on 16 vCPUs (AMD EPYC).", "rev-vdW-DF2 single point on a slab in our DFT code, with a search for lower electronic states, 3 runs (64 to 79 atoms): 13 to 349 s each on 16 vCPUs (AMD EPYC, Intel Xeon).", "r²SCAN+rVV10 single point on a slab in our DFT code, with a search for lower electronic states, 2 runs (64 to 79 atoms): 79 to 225 s each on 16 vCPUs (AMD EPYC, Intel Xeon).", "optB88-vdW single point on a slab in our DFT code, with a search for lower electronic states, 2 runs (64 to 79 atoms): 30 to 103 s each on 16 vCPUs (AMD EPYC, Intel Xeon).", "RPBE single point on a slab in our DFT code, with a search for lower electronic states, 2 runs (64 to 79 atoms): 19 to 28 s each on 16 vCPUs (AMD EPYC).", "searches for saddles and their ends with a learned potential, and not DFT (79 atoms): 18 s on one shared H100.", "rev-vdW-DF2 force constants of an adsorbate by finite differences in our DFT code, 3 runs (79 atoms): 492 to 569 s each on 16 vCPUs (Intel Xeon)."]}